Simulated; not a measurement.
{"formula": "Ba3PbO4", "space_group": "C2/m", "property": "elastic stiffness", "method": {"name": "r²SCAN, from the stresses under strains of about 1% with the atoms relaxed, at 0 K", "program": "dft", "known_error": "In our tests of r²SCAN on semiconductors and insulators without moments, the bulk modulus was typically 6% from the measured one (167 crystals), and the shear modulus 4%, mostly too high (57)."}, "notes": ["The constants are the independent ones, in Voigt's notation, with x along a and y in the plane of a and b.", "The first three moduli are a polycrystal's, as Hill's means of Reuss's and Voigt's bounds, and they give the sound speeds and the Debye temperature. The hydrostatic bulk modulus is a single crystal's, in the limit of zero pressure. The minimum conductivity is Cahill's estimate of what vibrations alone would carry in the same solid fully disordered, at high temperature, and isn't the crystal's.", "An elastically stable crystal can still have unstable vibrations.", "The values leave out spin–orbit coupling.", "The remaining notes are on the crystal's structure and ground state.", "The gap in r²SCAN is typically 20 to 30% too narrow, by our tests."], "values": {"bulk_modulus_GPa": 58.5, "shear_modulus_GPa": 25.9, "young_modulus_GPa": 67.6, "poisson_ratio": 0.31, "elastically_stable": true, "elastic_constants_GPa": {"C11": 95.3, "C12": 48.9, "C13": 35.8, "C22": 111, "C23": 43.6, "C33": 77.2, "C44": 26.6, "C55": 23.9, "C66": 28.2, "C15": 5.3, "C25": 3.8, "C35": 2.7, "C46": 1.3}, "density_g_per_cm3": 6.81, "hydrostatic_bulk_modulus_GPa": 56.9, "bulk_modulus_bounds_GPa": [56.9, 60.0], "shear_modulus_bounds_GPa": [25.7, 26.1], "universal_anisotropy_index": 0.13, "bulk_over_shear_modulus": 2.26, "young_moduli_along_x_y_z_GPa": [68.7, 75.7, 56.3], "linear_compressibilities_along_x_y_z_per_TPa": [5.79, 3.2, 8.56], "longitudinal_sound_speed_km_per_s": 3.69, "transverse_sound_speed_km_per_s": 1.95, "mean_sound_speed_km_per_s": 2.18, "debye_temperature_K": 236, "minimum_lattice_thermal_conductivity_W_per_m_K": 0.56}, "structure": {"cell": {"a": 7.734, "b": 7.871, "c": 10.942, "beta": 90.01}, "sites": [["Ba", "4g", 0, 0.248, 0], ["Ba", "4h", 0, 0.2489, 0.5], ["Ba", "4i", 0.2481, 0, 0.7475], ["Pb", "4i", 0.242, 0, 0.2626], ["O", "4i", 0.2476, 0, 0.4878], ["O", "4i", 0.2469, 0, 0.9755], ["O", "8j", 0.047, 0.2042, 0.2565]], "relaxed_in": "r²SCAN", "starting_structure": "a calculated one from the Alexandria database"}, "ground_state": {"method": "r²SCAN", "program": "dft", "energy_above_hull_meV_per_atom": 16, "magnetic_order": "none"}, "notes_on_the_results": {"notes": ["The remaining notes are on the crystal's structure and ground state.", "Another structure of this formula, one from our own calculations in space group R3m, lies 14 meV per atom below the crystal."]}, "run_times": {"this_property": ["r²SCAN relaxation in a fixed cell for the elastic constants, 9 runs (16 atoms, 64 k-points): from 11 s (1 step) to 43 s (6 steps) on 16 vCPUs (Intel Xeon), summing to 4.4 min."]}}